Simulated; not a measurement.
{"series": "Monolayers with Ir on the site of an anion", "what_changes": "the host", "about": "These values are gathered from the members' own records, and the series may have further members that aren't given here. A pair of members is compared in the methods that have both. The methods disagree on it if two put it in opposite orders, each by more than any stated margin, and it's otherwise too close to tell if one is within that margin. Signs are counted likewise. A percentage is null where the mean size is within the margin. Agreement between methods doesn't show that they're right.", "quantities": [{"quantity": "the neutral defect's formation energy, with every element from its own phase, in eV", "methods_and_checks": ["Plane-wave DFT, of single defects or pairs in free-standing monolayers, in cells of 72 to 252 sites at Γ, with no spin–orbit coupling. Each charge's lowest shape and spin was searched for, and charged cells are corrected to a lone defect. HSE06, r²SCAN+rVV10 and rev-vdW-DF2 are relaxed on their own lattices. The screened hybrid, whose exact exchange follows the sheet's screening, is a single point on HSE06's structure. X_Y is X on a site of Y, v a vacancy, ad an adatom and i an interstitial. The levels missed their lab check, by about 15% of the gap against 12 that were measured on substrates, and ordered those no better than chance. HSE06's type of doping was right in 24 of 26 cases. No formation energy was checked against a measurement."], "members": [{"member": "Ir_S in MoS₂", "note": "Its reservoir is a metal that HSE06 suits poorly.", "HSE06": 4.75, "r²SCAN+rVV10": 5.11, "rev-vdW-DF2": 4.93}, {"member": "Ir_S in WS₂", "note": "Its reservoir is a metal that HSE06 suits poorly.", "HSE06": 4.79, "r²SCAN+rVV10": 5.14, "rev-vdW-DF2": 4.94}, {"member": "Ir_Se in WSe₂", "note": "Its reservoir is a metal that HSE06 suits poorly.", "HSE06": 4.39, "r²SCAN+rVV10": 4.58, "rev-vdW-DF2": 4.29}, {"member": "Ir_Se in MoSe₂", "note": "Its reservoir is a metal that HSE06 suits poorly.", "HSE06": 4.5, "r²SCAN+rVV10": 4.72, "rev-vdW-DF2": 4.44}, {"member": "Ir_Te in MoTe₂", "note": "Its reservoir is a metal that HSE06 suits poorly.", "HSE06": 3.38, "r²SCAN+rVV10": 3.51, "rev-vdW-DF2": 3.28}, {"member": "Ir_N in h-BN", "note": "Its reservoir is a metal that HSE06 suits poorly. The defect bends or strains the whole cell, so its energies depend on the cell's size, and a substrate would change them.", "HSE06": 6.17, "r²SCAN+rVV10": 6.69, "rev-vdW-DF2": 6.35}], "agreement": {"margin": 0.1, "all methods": {"on_each_member's_sign": {"agree": 6, "disagree": 0}, "on_each_pair's_order": {"agree": 14, "disagree": 0, "too_close_to_tell": 1}}, "r²SCAN+rVV10 against HSE06": {"on_each_member's_sign": {"agree": 6, "disagree": 0}, "on_each_pair's_order": {"agree": 14, "disagree": 0, "too_close_to_tell": 1}, "mean_difference": 0.295, "mean_absolute_difference_as_percent_of_the_mean_size": 6.3, "mean_absolute_difference_in_changes_between_members_as_percent_of_their_mean_size": 16.8}, "rev-vdW-DF2 against HSE06": {"on_each_member's_sign": {"agree": 6, "disagree": 0}, "on_each_pair's_order": {"agree": 14, "disagree": 0, "too_close_to_tell": 1}, "mean_difference": 0.0417, "mean_absolute_difference_as_percent_of_the_mean_size": 2.8, "mean_absolute_difference_in_changes_between_members_as_percent_of_their_mean_size": 15.9}}}, {"quantity": "the (+1/0) level, in eV above the middle of each method's own gap", "methods_and_checks": ["Plane-wave DFT, of single defects or pairs in free-standing monolayers, in cells of 72 to 252 sites at Γ, with no spin–orbit coupling. Each charge's lowest shape and spin was searched for, and charged cells are corrected to a lone defect. HSE06, r²SCAN+rVV10 and rev-vdW-DF2 are relaxed on their own lattices. The screened hybrid, whose exact exchange follows the sheet's screening, is a single point on HSE06's structure. X_Y is X on a site of Y, v a vacancy, ad an adatom and i an interstitial. The levels missed their lab check, by about 15% of the gap against 12 that were measured on substrates, and ordered those no better than chance. HSE06's type of doping was right in 24 of 26 cases. No formation energy was checked against a measurement."], "members": [{"member": "Ir_S in MoS₂", "note": "HSE06's gap is 2.22 eV.", "HSE06": -0.9, "screened hybrid": -0.84, "r²SCAN+rVV10": -0.84, "rev-vdW-DF2": -0.9}, {"member": "Ir_S in WS₂", "note": "HSE06's gap is 2.36 eV.", "HSE06": -1.16, "screened hybrid": -1.08, "r²SCAN+rVV10": -1.04, "rev-vdW-DF2": -1.06}, {"member": "Ir_Se in WSe₂", "note": "HSE06's gap is 2.08 eV.", "HSE06": -0.98, "screened hybrid": -0.89, "r²SCAN+rVV10": -0.84, "rev-vdW-DF2": -0.86}, {"member": "Ir_Se in MoSe₂", "note": "HSE06's gap is 1.98 eV. At the charge +1, r²SCAN+rVV10 has another shape or spin than HSE06, and rev-vdW-DF2 starts from that.", "HSE06": -0.83, "screened hybrid": -0.76, "r²SCAN+rVV10": -0.7, "rev-vdW-DF2": -0.74}, {"member": "Ir_Te in MoTe₂", "note": "HSE06's gap is 1.57 eV.", "HSE06": -0.59, "screened hybrid": -0.54, "r²SCAN+rVV10": -0.54, "rev-vdW-DF2": -0.46}, {"member": "Ir_N in h-BN", "note": "HSE06's gap is 5.67 eV.", "HSE06": -3.05, "screened hybrid": -2.86, "r²SCAN+rVV10": -3.12}], "agreement": {"margin": 0.1, "all methods": {"on_each_member's_sign": {"agree": 6, "disagree": 0}, "on_each_pair's_order": {"agree": 13, "disagree": 0, "too_close_to_tell": 2}}, "screened hybrid against HSE06": {"on_each_member's_sign": {"agree": 6, "disagree": 0}, "on_each_pair's_order": {"agree": 13, "disagree": 0, "too_close_to_tell": 2}, "mean_difference": 0.09, "mean_absolute_difference_as_percent_of_the_mean_size": 7.2, "mean_absolute_difference_in_changes_between_members_as_percent_of_their_mean_size": 6.0}, "r²SCAN+rVV10 against HSE06": {"on_each_member's_sign": {"agree": 6, "disagree": 0}, "on_each_pair's_order": {"agree": 13, "disagree": 0, "too_close_to_tell": 2}, "mean_difference": 0.0717, "mean_absolute_difference_as_percent_of_the_mean_size": 7.6, "mean_absolute_difference_in_changes_between_members_as_percent_of_their_mean_size": 10.1}, "rev-vdW-DF2 against HSE06": {"on_each_member's_sign": {"agree": 5, "disagree": 0}, "on_each_pair's_order": {"agree": 8, "disagree": 0, "too_close_to_tell": 2}, "mean_difference": 0.088, "mean_absolute_difference_as_percent_of_the_mean_size": 9.9, "mean_absolute_difference_in_changes_between_members_as_percent_of_their_mean_size": 22.5}}}, {"quantity": "the (0/-1) level, in eV above the middle of each method's own gap", "methods_and_checks": ["Plane-wave DFT, of single defects or pairs in free-standing monolayers, in cells of 72 to 252 sites at Γ, with no spin–orbit coupling. Each charge's lowest shape and spin was searched for, and charged cells are corrected to a lone defect. HSE06, r²SCAN+rVV10 and rev-vdW-DF2 are relaxed on their own lattices. The screened hybrid, whose exact exchange follows the sheet's screening, is a single point on HSE06's structure. X_Y is X on a site of Y, v a vacancy, ad an adatom and i an interstitial. The levels missed their lab check, by about 15% of the gap against 12 that were measured on substrates, and ordered those no better than chance. HSE06's type of doping was right in 24 of 26 cases. No formation energy was checked against a measurement."], "members": [{"member": "Ir_S in MoS₂", "note": "HSE06's gap is 2.22 eV.", "HSE06": 0.47, "screened hybrid": 0.45, "r²SCAN+rVV10": 0.36, "rev-vdW-DF2": 0.24}, {"member": "Ir_S in WS₂", "note": "HSE06's gap is 2.36 eV.", "HSE06": 0.31, "screened hybrid": 0.29, "r²SCAN+rVV10": 0.24, "rev-vdW-DF2": 0.11}, {"member": "Ir_Se in WSe₂", "note": "HSE06's gap is 2.08 eV.", "HSE06": 0.19, "screened hybrid": 0.19, "r²SCAN+rVV10": 0.18, "rev-vdW-DF2": 0.1}, {"member": "Ir_Se in MoSe₂", "note": "HSE06's gap is 1.98 eV.", "HSE06": 0.32, "screened hybrid": 0.3, "r²SCAN+rVV10": 0.28, "rev-vdW-DF2": 0.18}, {"member": "Ir_Te in MoTe₂", "note": "HSE06's gap is 1.57 eV.", "HSE06": 0.38, "screened hybrid": 0.41, "r²SCAN+rVV10": 0.37, "rev-vdW-DF2": 0.31}, {"member": "Ir_N in h-BN", "note": "HSE06's gap is 5.67 eV.", "HSE06": 2.1, "screened hybrid": 2.25, "r²SCAN+rVV10": 1.72, "rev-vdW-DF2": 1.92}], "agreement": {"margin": 0.1, "all methods": {"on_each_member's_sign": {"agree": 5, "disagree": 0, "too_close_to_tell": 1}, "on_each_pair's_order": {"agree": 8, "disagree": 0, "too_close_to_tell": 7}}, "screened hybrid against HSE06": {"on_each_member's_sign": {"agree": 6, "disagree": 0}, "on_each_pair's_order": {"agree": 10, "disagree": 0, "too_close_to_tell": 5}, "mean_difference": 0.02, "mean_absolute_difference_as_percent_of_the_mean_size": 6.4, "mean_absolute_difference_in_changes_between_members_as_percent_of_their_mean_size": 10.1}, "r²SCAN+rVV10 against HSE06": {"on_each_member's_sign": {"agree": 6, "disagree": 0}, "on_each_pair's_order": {"agree": 8, "disagree": 0, "too_close_to_tell": 7}, "mean_difference": -0.103, "mean_absolute_difference_as_percent_of_the_mean_size": 16.4, "mean_absolute_difference_in_changes_between_members_as_percent_of_their_mean_size": 21.6}, "rev-vdW-DF2 against HSE06": {"on_each_member's_sign": {"agree": 5, "disagree": 0, "too_close_to_tell": 1}, "on_each_pair's_order": {"agree": 8, "disagree": 0, "too_close_to_tell": 7}, "mean_difference": -0.152, "mean_absolute_difference_as_percent_of_the_mean_size": 24.1, "mean_absolute_difference_in_changes_between_members_as_percent_of_their_mean_size": 11.6}}}]}